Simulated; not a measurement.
{"formula": "Y3Sb5O12", "space_group": "I-43m", "property": "lattice thermal conductivity", "of": {"temperature_K": 600}, "method": {"name": "the phonons' Boltzmann equation with three-phonon, four-phonon and isotope scattering, and wave-like tunnelling between branches, on forces from r²SCAN", "program": "The DFT code, phono3py 4.13 and FourPhonon 1.3, with our own scripts for the force constants", "known_error": "In our tests near 300 K, some in PBEsol, crystals that were too anharmonic for this method or had imaginary modes came out at 0.3 to 4 times the measured value."}, "notes": ["The crystal is taken as perfectly ordered, and any mixing of its elements on one kind of site, as in a solid solution, would usually lower the conductivity, and greatly if their masses differ widely.", "An element's sites are numbered in the order in which the structure lists them.", "Wavevectors q are in the reciprocal axes of the conventional cell.", "The values leave out spin–orbit coupling.", "The remaining notes are on the crystal's structure and ground state.", "The gap in r²SCAN is typically 20 to 30% too narrow, by our tests."], "caution": "Some of these results are doubtful; see the notes after them.", "structure": {"cell": {"a": 10.788}, "sites": [["Y", "12d", 0.25, 0.5, 0], ["Sb", "8c", 0.2424, 0.2424, 0.2424], ["Sb", "12e", 0.2825, 0, 0], ["O", "24g", 0.0999, 0.0999, 0.3968], ["O", "24g", 0.1394, 0.1394, 0.6606]], "relaxed_in": "r²SCAN", "starting_structure": "a calculated one from the Materials Project"}, "values": {"conductivity_W_per_m_K": null}, "ground_state": {"method": "r²SCAN", "program": "dft", "energy_above_hull_meV_per_atom": 0, "magnetic_order": "none"}, "notes_on_the_results": {"notes": ["The conductivity isn't settled, since at 600 K the calculated widths of its phonons are on average 9.7% of their frequencies, and we trust this perturbation theory only up to 8%. The fitted force constants give no imaginary phonon.", "The solution itself came to 1.23 W/(m K), as a mean over directions. That and the figures below may be far off, and count as no values. In our tests, crystals that were too anharmonic mostly came out at 0.4 to 0.9 times their measured conductivities, but CuI at 4 times. The force constants were fitted to the forces in 36 randomly displaced supercells, with Born charges found by perturbation theory with r²SCAN.", "The heat capacity is 2.48 MJ/(m³ K). In displacements as large as classical thermal motion's, the cubic forces are 21% of the harmonic ones. The strongest bonds set that figure, which says little of a loosely held atom. Over all the modes, most of which carry little heat, the phonons' widths are on average 9.7% of their frequencies. Four-phonon collisions make 13% of the scattering of those that carry the heat.", "Half of the heat is carried by phonons below 40 cm⁻¹, and nine tenths below 202, in a spectrum that reaches 711. Half is carried by free paths of over 19 nm, in modes that hold 0.26% of the heat capacity. Half is carried by phonons that are faster than 2.7 km/s, and half by those that live longer than 4.5 ps. These medians follow whichever modes still carry the heat, so more scattering can raise them.", "By frequency, in steps of 50 cm⁻¹ from zero, the shares of the heat are 77, 8, 3, 2, 2, 2, 1 and 1%, with 5% above 400. By branch, counted from the lowest at each wavevector, the first 6 carry 20, 38, 25, 0, 0 and 0%, and the other 114 together 17%.", "These are the 8 modes with the largest shares of the heat on this mesh of 125 wavevectors, each with its number of equivalent wavevectors, its frequency, speed and lifetime, and their joint share: branch 2 at q = (1/5, 1/5, 0), ×12, 27 cm⁻¹, 2.9 km/s, 16 ps, 27.4%; branch 3 at q = (1/5, 1/5, 0), ×12, 41 cm⁻¹, 4.3 km/s, 5.2 ps, 20.3%; branch 1 at q = (1/5, 1/5, 0), ×12, 23 cm⁻¹, 2.6 km/s, 8.2 ps, 11.4%; branch 2 at q = (2/5, 1/5, 1/5), ×24, 42 cm⁻¹, 2.2 km/s, 3.9 ps, 6.1%; branch 1 at q = (2/5, 1/5, 1/5), ×24, 40 cm⁻¹, 2.3 km/s, 2.2 ps, 3.7%; branch 3 at q = (2/5, 0, 0), ×6, 57 cm⁻¹, 3.5 km/s, 2.9 ps, 3.1%; branch 1 at q = (2/5, 0, 0), ×6, 32 cm⁻¹, 2.4 km/s, 4.0 ps, 2.0%; branch 2 at q = (2/5, 0, 0), ×6, 32 cm⁻¹, 2.4 km/s, 4.0 ps, 2.0%. The modes nearest Γ also stand for the longer waves that the mesh misses, so their shares, and those of the lowest frequencies, depend on the mesh.", "It would be 7% higher without four-phonon scattering, 2% higher with one isotope of each element, and the same by relaxation times. Tunnelling between modes gives 56% of it, or 0.69 W/(m K), which is left out of the shares of the heat above. Our own correction for the longest sound waves, which phono3py's mesh samples poorly, gives 12% of the conductivity. In grains of 100 nm, whose walls scatter every phonon, it is 1.12 W/(m K), or 91% as much. That includes 0.69 W/(m K) of tunnelling, which was calculated again with the walls' scattering added to the modes' widths. Of the heat in those grains, tunnelling aside, half is carried below 41 cm⁻¹ and nine tenths below 251, and the lowest three branches carry 78%. Tunnelling isn't calculated again for the mean values without four-phonon scattering and with one isotope of each element, but is held at 0.69 W/(m K).", "By the fitted force constants, the lowest optical mode at Γ is 71 cm⁻¹, with 70% of its kinetic energy on Sb (60% on Sb2 and 11% on Sb1) and 24% on Y; and the lowest mode of the waves that double the cell, at N, is 47 cm⁻¹, moving the atoms mostly across the wavevector, with 60% of its kinetic energy on Sb (41% on Sb2 and 19% on Sb1), 25% on Y and 15% on O. A mode can be low because its atoms are heavy, so these shares needn't show which atom is held most loosely.", "At 600 K its phonons are strongly damped. Heat then also shifts their frequencies, which is left out, and can change the value by a third or more.", "A separate calculation of its harmonic spectrum, by frozen waves, found no imaginary mode at its own wavevectors."]}, "run_times": {"this_property": ["Drawing of randomly displaced supercells: 3 s on 4 vCPUs (AMD EPYC).", "r²SCAN single point, 40 runs: from 13 s (120 atoms, 2 k-points) to 68 s (200 atoms, 4 k-points) on 16 vCPUs (AMD EPYC), summing to 22 min.", "r²SCAN DFPT permittivity and Born charges with their ground state (40 atoms, 3×3×3 k-mesh, further k-points of its own for the field's response): 21 s on 16 vCPUs (AMD EPYC).", "phono3py and FourPhonon, phonon Boltzmann transport with three-phonon scattering and randomly sampled four-phonon processes, after a fit of force constants to given forces (40 atoms, 125 three-phonon q-points): 2.9 min on 16 vCPUs (AMD EPYC).", "Together these used 6.9 vCPU-hours."]}}